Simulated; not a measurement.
{"material": "amorphous Zr₇₉La₂₁ oxynitride with 11% N", "nominal_atomic_percent": {"La": 7.51, "N": 7.07, "O": 57.17, "Zr": 28.25}, "how_its_cells_were_made": "The learned potential PET-MAD-S 1.6 cooled 6 melts of about 99 atoms (starting temperature 3500 to 4200 K) at 77 to 280 K/ps, with its pressure corrected to DFT's, to 45% of their starting temperature, and then to 300 K in a few ps. VASP, in r²SCAN+rVV10 without spin, then relaxed each glass's atoms and volume at 0 K. Springs kept the hot anions from pairing. So fast a quench leaves more disorder than a real glass has, and the composition may really crystallise or unmix.", "cells": 6, "density": {"method": "The volume that VASP's r²SCAN+rVV10 gave after the learned potential's quench.", "known_error": "It was 4% from the measured density (root mean square) in 45 oxide glasses and dense films.", "g_per_cm3": 5.67}, "thermal_conductivity": {"method": "Calculated by the harmonic theory of Allen and Feldman, in r²SCAN+rVV10 without spin, by our plane-wave PAW DFT code. That relaxed each cell's atoms again at its volume, to 0.003 eV/Å, and found its force constants by perturbation theory, at 500 eV and Γ. They were interpolated to 4×4×4 wavevectors, with the long-ranged forces of the Born charges. A mode's diffusivity sums its couplings to the others by the heat flux, and we gave that sum's delta function a Gaussian's standard deviation of 1 to 1.1 meV, which is four spacings of the lower half of the modes. The modes have Bose–Einstein statistics, and the structure is frozen at every temperature. Anharmonicity, the long free paths of sound waves, any electrons' heat and a film's interfaces are left out.", "known_error": "It usually reads low, and it failed its check on films. For about 55 bulk oxide glasses at room temperature, it gave a median 0.8 of the measured value, and 0.65 to 1.1 for eight in ten. About a quarter of those were measured as diffusivities, which we multiplied by our own heat capacities. For 19 oxide and nitride films the median was 0.8 too, but that range was 0.5 to 1.6, and it predicted the changes between one laboratory's films no better than assuming none. In–Zn and In–Ga–Zn oxides read 0.45 to 0.75, and no oxide of Hf or Zr could be checked. Other temperatures are nearly unchecked, and the cold values can be much lower still, as Si₃N₄'s was at 100 K.", "numerical_tests": "In tests on three to fourteen oxide cells each, other k-points, a higher cutoff or HSE06 moved the value at 300 K by under 2%. Twice the atoms moved Al₂O₃'s by 2%, and SiO₂'s by −1 ± 8%. VASP's force constants, with our own sum, agreed within 3% in two cells.", "at_300_k_w_per_m_k": 0.902, "its_standard_error_over_the_cells": 0.01, "by_cell_at_300_k_w_per_m_k": {"1": 0.888, "2": 0.896, "3": 0.866, "4": 0.898, "5": 0.891, "6": 0.971}, "thermal_diffusivity_at_300_k_mm2_per_s": 0.379, "by_temperature_w_per_m_k": {"100 K": 0.448, "150 K": 0.628, "200 K": 0.755, "250 K": 0.842, "300 K": 0.902, "400 K": 0.974, "500 K": 1.01, "600 K": 1.04}}, "minimum_thermal_conductivity": {"method": "Cahill and Pohl's formula, for comparison, with the speeds of sound from Voigt's averages of VASP's r²SCAN+rVV10 elastic constants. For those a learned potential proposed how the ions follow a strain.", "known_error": "For about 75 oxides and nitrides, the value at 300 K was a median 1.0 times the measured one, and 0.7 to 1.6 for eight in ten. Such cells' Young's moduli average about a fifth under the measured ones, so the speeds are probably a tenth low.", "longitudinal_and_transverse_speeds_km_per_s": [5.47, 2.88], "at_300_k_w_per_m_k": 0.97, "at_high_temperature_w_per_m_k": 1.1}, "thermodynamics": {"method": "Our harmonic sums over the same r²SCAN+rVV10 modes of our DFT code, at constant volume.", "known_error": "They weren't checked against measurements. They leave out anharmonicity, expansion, the glass transition and the configurational entropy.", "heat_capacity_j_per_g_k": {"100 K": 0.174, "150 K": 0.265, "200 K": 0.334, "250 K": 0.384, "300 K": 0.419, "400 K": 0.463, "500 K": 0.487, "600 K": 0.502}, "vibrational_entropy_at_300_k_j_per_k_and_mole_of_atoms": 20.4, "zero_point_energy_mev_per_atom": 64.3}, "vibrations": {"method": "Our sums over the same harmonic r²SCAN+rVV10 modes and Allen–Feldman diffusivities of our DFT code, with the cells pooled. A participation ratio is 1 where all atoms share a mode's energy equally.", "known_error": "They weren't checked against measurements. In four cells of various glasses, VASP's wavenumbers agreed within about 5 cm⁻¹ (root mean square). So small a cell describes the lowest band poorly, and overstates a localised mode's participation ratio.", "columns": ["per cent of the modes", "their mean diffusivity in mm²/s", "per cent of the conductivity at 300 K", "their mean participation ratio at Γ", "per cent of the infrared intensity at Γ, by the Born charges of every cell"], "by_wavenumber_per_cm": {"0 to 50": [1.5, 0.925, 4.8, 0.15, 0.1], "50 to 100": [7.0, 0.542, 12.8, 0.21, 1.2], "100 to 150": [9.9, 0.469, 15.2, 0.3, 2.3], "150 to 200": [9.4, 0.421, 12.7, 0.38, 4.6], "200 to 250": [9.2, 0.384, 10.9, 0.41, 8.2], "250 to 300": [9.0, 0.34, 9.0, 0.42, 10.4], "300 to 350": [8.4, 0.318, 7.5, 0.42, 16.0], "350 to 400": [7.6, 0.321, 6.4, 0.39, 15.6], "400 to 450": [7.9, 0.32, 6.1, 0.36, 13.0], "450 to 500": [7.2, 0.299, 4.8, 0.34, 10.6], "500 to 550": [6.5, 0.278, 3.7, 0.31, 7.0], "550 to 600": [4.8, 0.256, 2.3, 0.3, 4.6], "600 to 650": [2.9, 0.236, 1.2, 0.27, 2.1], "650 to 700": [3.2, 0.28, 1.4, 0.25, 1.4], "700 to 750": [3.0, 0.236, 1.0, 0.19, 1.5], "750 to 800": [1.7, 0.133, 0.3, 0.1, 0.8], "800 to 850": [0.5, 0.05, 0.0, 0.03, 0.4], "850 to 900": [0.1, 0.014, 0.0, 0.02, 0.1]}}, "dielectric_response": {"method": "Perturbation theory in r²SCAN+rVV10 by our DFT code, on a shifted 2×2×2 mesh, with the ions' part from the harmonic modes at Γ. One soft mode can dominate that part in a cell, so these are medians over every cell.", "known_error": "These weren't themselves checked against measurements. In 356 oxide cells both constants were a median 2% above those of a method in VASP, whose static constant erred by about 25% against measured oxides. That one was 1.6 to 1.8 times too high for five of nine films with much La or Zr, and only 0.4 to 0.6 of the four highest measured constants, those of Nb₂O₅, SrTa₂O₆, LaLuO₃ and a bismuth borate.", "electronic_dielectric_constant": 4.92, "static_dielectric_constant": 25.8, "mean_born_charges_e": {"La": 4.36, "N": -3.26, "O": -2.66, "Zr": 5.04}}, "notes_on_the_results": {"remarks": ["1 of the 6 melts showed Bragg peaks at first, and ended amorphous only when cooled again, faster."]}, "run_times": ["r²SCAN+rVV10 relaxation, perturbation theory with a field and Allen–Feldman sums in our DFT code, 6 runs (98 to 103 atoms): 557 to 669 s each on 16 vCPUs (AMD EPYC)."]}